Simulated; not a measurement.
{"material": "amorphous Ge₃₆P₁₁Se₅₃", "family": "selector and phase-change alloys", "design": {"base": "Se", "second": "P", "second_percent": 11, "third": "Ge", "third_percent": 36, "fourth": null, "fourth_percent": 0}, "nominal_atomic_percent": {"Ge": 36.0, "P": 11.0, "Se": 53.0}, "method": "One cell of this glass, which learned potentials quenched from the melt and DFT then relaxed. One cell's values scatter about the glass's. The melts were cooled under a load, which was chosen to bring six trial glasses near their measured densities. So fast a quench leaves more disorder than a real glass has, and the composition may really crystallise or unmix. VASP then calculated the cells in r²SCAN+rVV10 at one k-point, without spin. A cell counts as relaxed if no force is over 0.15 eV/Å. A learned potential proposes how the ions follow a strain or a field, and directions in which it slides are pinned. That can leave one cell's modulus a fifth too high. The moduli are Voigt's averages, an upper bound. Neighbours are counted within 0.4 Å of the sum of their covalent radii but not across four-membered rings, and their means are over the atoms. The mean bond length averages each kind of bond's median. The formation energy is from the elements' crystals and molecules, whose runs had their own cutoff and k-meshes, with no correction. The electrons' responses are plain r²SCAN's. The spectrum is of independent electrons on a finer mesh, with the empty bands raised by HSE06's shift. Tauc's line is fitted where α is 100,000 to 400,000 per cm. The index is at 1550 nm, from that spectrum alone. The index leaves out the defects' absorption, below the Tauc gap or under 0.25 eV in r²SCAN. A nearly gapless cell's index can be a fifth from the others'.", "check_against_measurements": {"summary": "Against measurements on chalcogenide films and glasses, this method's mean error, and its root-mean-square error in a change, were: density 3% low and 4% (32 cases, and 1 with no value); Young's modulus 14% low and 20% (32 cases); index 7% high and 11% (18 cases); dielectric constant κ 4% high and 24% (8 cases, and 2 with no value); Tauc gap 22% low and 29% (27 cases). Over amorphous materials of all sorts, they were 1% high and 2% for 50 bond lengths, and 1% high and 13% for 53 coordination numbers. Between like materials the Tauc gap did no better than predicting no change. There were too few cases to judge dielectric constant κ. No formation energy or thermal conductivity was compared.", "properties": {"density": {"bar": "met", "least_change_taken_as_resolved": "10%"}, "Young's modulus": {"bar": "missed, with an error in a change of 20%, against a bar of 13% and 44% for predicting no change", "least_change_taken_as_resolved": "22%"}, "refractive index": {"bar": "missed, with an error in a change of 11%, against a bar of 3.5% and 22% for predicting no change", "least_change_taken_as_resolved": "13%"}, "mean bond length": {"bar": "missed, with an error in a change of 2.7% among films, against a bar of 2% and 22% for predicting no change", "least_change_taken_as_resolved": "4%"}, "mean coordination number": {"bar": "missed, with an error in a change of 13% (15% among films), against a bar of 10% and 69% for predicting no change", "least_change_taken_as_resolved": "17%"}}, "failed": {"Tauc gap, between like materials": "an error in a change of 29%, against a bar of 9% and 24% for predicting no change"}}, "atoms_in_the_cell": {"Ge": 35, "P": 10, "Se": 51}, "density_g_per_cm3": 4.238, "youngs_modulus_gpa": 16.441, "mean_coordination": 2.729, "mean_bond_length_angstrom": 2.384, "formation_energy_ev_per_atom": -0.13, "static_dielectric_constant": 12.457, "refractive_index": 2.853, "tauc_gap_ev": 1.168, "bulk_modulus_gpa": 14.974, "shear_modulus_gpa": 6.242, "electronic_dielectric_constant": 7.574, "hse06_gap_between_levels_at_gamma_ev": 1.085, "failures": [], "structure_from_the_learned_potential": {"cubic_cell_side_angstrom": 13.764, "positions_angstrom": {"Ge": [[8.454, 2.849, 5.545], [2.711, 3.513, 13.15], [12.872, 2.157, 4.53], [8.879, 4.144, 3.425], [12.76, 3.649, 12.737], [2.327, 4.771, 6.176], [4.226, 5.377, 10.975], [7.719, 0.548, 6.882], [2.266, 8.016, 12.935], [3.315, 8.031, 4.911], [4.081, 11.993, 3.66], [0.64, 13.428, 6.894], [10.286, 11.725, 1.547], [2.961, 7.698, 8.551], [9.33, 0.935, 9.854], [10.971, 4.123, 2.11], [9.885, 7.111, 5.464], [5.208, 0.827, 13.172], [12.886, 8.097, 7.287], [6.2, 8.044, 10.508], [6.606, 7.223, 12.855], [9.651, 8.581, 0.25], [11.692, 6.423, 10.682], [13.606, 11.184, 11.766], [5.569, 4.518, 4.135], [10.636, 5.459, 7.187], [2.704, 5.759, 2.56], [10.671, 10.825, 5.638], [5.333, 0.601, 9.185], [4.555, 13.276, 6.376], [3.441, 10.058, 1.359], [7.983, 13.635, 13.139], [12.837, 13.133, 3.445], [11.49, 6.118, 0.762], [9.37, 8.511, 8.562]], "P": [[11.846, 0.344, 11.719], [1.47, 13.493, 10.005], [11.827, 12.134, 10.627], [0.773, 2.193, 12.246], [10.098, 6.679, 12.671], [12.437, 1.37, 9.78], [13.666, 0.344, 13.073], [0.844, 1.92, 10.079], [1.43, 12.814, 12.136], [13.183, 13.148, 9.129]], "Se": [[4.361, 9.324, 9.592], [6.009, 12.349, 8.032], [12.961, 5.773, 7.682], [8.067, 9.526, 10.197], [11.5, 8.268, 1.72], [11.923, 8.439, 5.056], [12.66, 11.669, 1.623], [9.509, 6.2, 9.214], [4.008, 3.079, 11.043], [11.547, 2.425, 0.592], [13.131, 11.736, 5.342], [9.895, 10.744, 13.166], [13.632, 2.059, 6.736], [6.753, 4.472, 6.195], [1.355, 6.476, 4.573], [10.274, 3.185, 7.154], [3.735, 1.381, 7.566], [5.538, 13.759, 4.279], [1.253, 9.136, 7.572], [8.316, 8.606, 6.462], [11.334, 3.991, 10.899], [3.604, 1.761, 0.818], [5.264, 10.106, 2.909], [1.856, 8.33, 1.713], [7.355, 8.505, 0.919], [3.038, 11.581, 5.757], [3.908, 9.919, 12.859], [10.986, 0.776, 4.035], [4.193, 6.611, 6.816], [9.503, 0.147, 1.174], [9.774, 13.411, 7.74], [4.414, 13.491, 11.164], [3.45, 3.488, 4.293], [2.108, 6.141, 10.092], [6.095, 5.845, 9.608], [4.602, 6.013, 13.309], [7.171, 2.088, 12.79], [6.09, 12.663, 0.453], [7.166, 2.09, 8.931], [6.833, 3.627, 2.314], [9.303, 10.821, 3.493], [13.625, 5.707, 13.543], [8.746, 6.563, 3.51], [8.247, 5.434, 12.689], [8.331, 12.747, 10.991], [13.653, 9.011, 12.156], [12.545, 4.414, 3.898], [4.94, 6.742, 3.353], [11.545, 9.46, 8.734], [0.763, 0.994, 3.244], [2.517, 12.2, 1.907]]}}, "structure_relaxed_by_dft": {"cubic_cell_side_angstrom": 13.917, "positions_angstrom": {"Ge": [[8.626, 2.985, 5.726], [2.688, 3.447, 13.213], [12.978, 2.123, 4.44], [9.002, 4.049, 3.462], [12.926, 3.638, 12.724], [2.593, 5.097, 6.562], [4.405, 5.434, 11.247], [7.692, 0.762, 6.852], [2.261, 7.966, 13.434], [2.94, 8.567, 5.644], [4.065, 12.361, 3.6], [0.513, 13.406, 6.918], [10.28, 11.807, 1.498], [3.429, 7.956, 8.926], [9.304, 1.02, 9.961], [11.053, 4.144, 2.016], [9.85, 7.183, 5.472], [5.216, 0.776, 13.272], [13.17, 8.609, 6.974], [6.54, 8.031, 10.865], [6.833, 7.13, 13.158], [9.84, 8.579, 0.167], [12.061, 6.489, 10.384], [13.568, 11.138, 12.013], [5.744, 4.749, 4.239], [10.83, 5.612, 7.138], [2.797, 5.972, 2.964], [10.547, 10.808, 5.586], [5.307, 0.597, 9.263], [4.466, 13.577, 6.434], [3.404, 10.198, 1.514], [8.001, 13.717, 13.161], [12.873, 13.23, 3.417], [11.67, 6.119, 0.636], [9.541, 8.586, 8.652]], "P": [[11.888, 0.255, 11.831], [1.358, 13.353, 10.139], [11.813, 12.151, 10.843], [0.739, 2.042, 12.306], [10.323, 6.719, 12.688], [12.555, 1.072, 9.803], [13.72, 0.241, 13.169], [0.781, 1.62, 10.146], [1.277, 12.791, 12.302], [13.214, 12.884, 9.24]], "Se": [[4.903, 9.472, 9.969], [5.777, 12.478, 8.088], [13.068, 6.178, 7.696], [8.455, 9.415, 10.556], [11.771, 8.297, 1.537], [11.692, 8.576, 4.879], [12.66, 11.68, 1.659], [9.731, 6.257, 9.228], [3.988, 3.149, 11.107], [11.425, 2.522, 0.295], [13.152, 11.831, 5.34], [9.99, 10.793, 13.267], [13.836, 1.877, 6.627], [7.039, 4.76, 6.264], [1.365, 6.665, 4.976], [10.562, 3.307, 7.18], [3.734, 1.523, 7.695], [5.616, 0.084, 4.392], [1.814, 9.306, 7.945], [8.312, 8.663, 6.616], [11.892, 3.992, 10.645], [3.684, 1.803, 0.79], [5.19, 10.346, 3.094], [1.795, 8.545, 2.005], [7.576, 8.548, 0.974], [2.738, 12.157, 5.619], [3.903, 9.829, 13.191], [11.055, 0.767, 3.986], [4.445, 6.948, 6.996], [9.589, 0.097, 0.989], [9.768, 13.824, 7.756], [4.241, 13.784, 11.249], [3.609, 3.747, 4.619], [2.389, 6.5, 10.476], [6.278, 5.884, 9.85], [4.821, 5.927, 13.6], [7.179, 2.045, 12.901], [6.117, 12.721, 0.324], [7.127, 2.122, 9.059], [6.866, 3.563, 2.475], [9.18, 11.046, 3.409], [13.878, 5.547, 13.759], [8.895, 6.49, 3.456], [8.511, 5.397, 12.918], [8.326, 12.88, 10.999], [13.903, 8.956, 12.202], [12.735, 4.382, 3.767], [5.067, 6.92, 3.557], [11.592, 9.688, 8.619], [0.634, 0.934, 3.072], [2.589, 12.446, 1.746]]}}, "run_times": ["melt and quench on a learned NEP in LAMMPS, and an anneal on PET-MAD-S 1.6, 6 runs (96 to 103 atoms): 901 to 1,675 s each on 4 vCPUs (AMD EPYC, Intel Xeon).", "r²SCAN+rVV10 relaxation in VASP, 6 runs (96 to 103 atoms): 816 to 1,616 s each on 16 vCPUs (AMD EPYC).", "r²SCAN response to a field in VASP, 4 runs (96 to 103 atoms): 1,858 to 2,542 s each on 16 vCPUs (AMD EPYC).", "r²SCAN+rVV10 force constants in VASP, 4 runs (96 to 103 atoms): 460 to 712 s each on 16 vCPUs (AMD EPYC, Intel Xeon).", "r²SCAN+rVV10 elastic constants in VASP, 6 runs (96 to 103 atoms): 771 to 1,287 s each on 16 vCPUs (AMD EPYC, Intel Xeon).", "HSE06 levels in VASP, 4 runs (96 to 103 atoms): 156 to 325 s each on 16 vCPUs (AMD EPYC, Intel Xeon).", "r²SCAN optical spectrum in VASP, 4 runs (96 to 103 atoms): 366 to 934 s each on 16 vCPUs (AMD EPYC, Intel Xeon)."]}